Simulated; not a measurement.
{"formula": "BiScO3", "space_group": "R3c", "property": "point defect", "of": {"defect": "Sc vacancy"}, "method": {"name": "r²SCAN supercell at one k-point, searched from several starting structures in PBEsol, corrected for its size, and set against HSE06's band edges", "program": "VASP 6.6.1, with our DFT code for the band edges and the permittivity, and pydefect 0.10.1 for the correction"}, "notes": ["Charges from +3 to −3 were calculated, in a supercell of 60 atoms whose images lie 10.0 Å apart. There, at one mean-value k-point, away from Γ, VASP relaxed 36 defect structures with PBEsol, and then, with r²SCAN, the best at each charge that the defect held. A relaxation stops, often at its first step in the second functional, once it is predicted to gain under 4 meV more in the first or 8 meV in the second, and that gain is counted. One that runs out of steps may have up to 50 meV left. The size correction (after Kumagai and Oba) uses a static permittivity of 26 to 40 by axis.", "At a charge of −1 or above, the vacancy's holes can bond the anions around it in many ways. So further starting structures brought those anions together, or moved one towards the empty site. The most promising new structures, if any, were also relaxed in r²SCAN, and count where it finds them clearly lower. A still lower one isn't ruled out.", "Each charge's spin was chosen at a k-point that splits degenerate levels, and in PBEsol unless another came close there, so a higher one may be the true one. Only the nearest neighbours are listed, so longer bonds may be left out. In such a compound of Bi, HSE06's gap may be too wide as well as too narrow, and the levels' depths err with it. The edges' error also passes into the formation energies of charged states, and of those with a shallow or localised carrier.", "The remaining notes are on the crystal's structure and ground state.", "With spin–orbit coupling a gap in r²SCAN is usually too narrow, so it needn't be nearer the real one than the gap without."], "caution": "Some of these results are doubtful; see the notes after them.", "structure": {"cell": {"a": 5.756, "c": 14.423}, "sites": [["Bi", "6a", 0, 0, 0], ["Sc", "6a", 0, 0, 0.2148], ["O", "18b", 0.1013, 0.359, 0.2772]], "relaxed_in": "r²SCAN", "starting_structure": "a calculated one from the Materials Project"}, "values": {"host_band_gap_eV": 4.29, "stable_charges": null, "transition_levels": [{"charges": "-2/-3", "above_valence_band_eV": null, "below_conduction_band_eV": null}], "formation_energy_with_fermi_level_at_valence_band_top_eV": {"+3": 1.87, "+1": null, "-2": null, "-3": 7.43}, "formation_energy_with_fermi_level_in_mid_gap_eV": 1.0, "growth_for_these_energies": {"favours_the_defect": "most", "chemical_potentials_from_elements_at_0_K_eV": {"Sc": -7.99}, "in_equilibrium_with": ["the phases into which the crystal would decompose, in its place", "O₂ gas at 1000 K and 1 bar", "solid Sc₂O₃ from the Materials Project"]}, "opposite_growth": {"chemical_potentials_from_elements_at_0_K_eV": {"Sc": -6.43}, "in_equilibrium_with": ["the phases into which the crystal would decompose, in its place", "elemental Bi", "solid Bi₂O₃ from the Materials Project", "solid Sc₂O₃ from the Materials Project"], "adds_to_formation_energy_eV": 1.56}}, "ground_state": {"method": "r²SCAN", "program": "our DFT code", "energy_above_hull_meV_per_atom": 27, "magnetic_order": "none"}, "notes_on_the_results": {"notes": ["Aligned by the mean electrostatic potential, HSE06's valence-band top lies 0.51 eV below r²SCAN's, and its conduction-band bottom 0.20 eV above r²SCAN's, whose gap is 3.58 eV with the supercell's settings. These values leave out spin–orbit coupling, which narrows the ground state's gap by 0.46 eV. Unless it is said below, a deep level stays put while those edges move, so its depth changes by that edge's shift.", "The level (−2/−3) isn't settled: at a charge of −2, the search for a trapped hole found only one that has at most a quarter of its orbital on any one atom, and whose depth this method can't give. Such a carrier can still be a small polaron that one atom shares with its neighbours. By r²SCAN or r²SCAN+rVV10, with the self-interaction taken out, most that we examined had over two thirds of their orbital on seven atoms. Whatever that state's energy, the charges −1 and −3 cross 1.16 eV above the valence-band top and 3.13 eV below the conduction-band bottom.", "At a charge of −3, its 6 nearest O (at first 2.05 to 2.19 Å away) move about 0.15 Å outwards. At a charge of −1, its 6 nearest O (at first 2.05 to 2.19 Å away) move by 0.1 to 0.4 Å outwards. At a charge of +1, with two unpaired electrons and 83% of the atoms' spin on two O, one O atom nearby moves 1.6 Å, and then has 1 O at 1.25 Å. At a charge of +3, one O atom nearby moves 2.1 Å, and then has 2 O at 1.40 to 1.43 Å.", "These energies put the crystal 27 meV per atom above its competing phases of other formulas, which is within the functional's error, so it is taken as level with them, which narrows the chemical potentials' range or fixes them.", "Where this defect's charge is +3, +2 or +1, an atom has left its site, or a carrier lies some way off, so the defect has no clear centre. The size correction's point charge is then put at whichever of several places, among the defect's parts, makes the correction largest. One point charge describes so extended a defect only roughly, so those energies and their levels are less sure.", "A state at a charge of −2 isn't counted, since a carrier might trap itself more deeply. At a charge of −2 the search for a trapped hole found one that is bound, but only 21% of it lies on its leading atom.", "With the Fermi level at the conduction-band bottom, Bi on Sc's site and a distant vacancy of Bi together cost 2.3 eV less, so there this vacancy may turn into such a pair. Whether a charge more positive than −2 is stable isn't known, since that turns on an energy that this method can't give.", "These numbers aren't settled, and are only for information. The charges that came out stable are +3, +1, −1 and −3. Counted from the valence-band top, the runs put the level (+3/+1) at 0.68 eV, the level (+1/−1) at 0.94 eV and the level (−1/−3) at 1.16 eV.", "O₂ is taken as no richer than at 1000 K and 1 bar, and all else is at 0 K. With the Fermi level near enough to the conduction-band bottom its energy is below zero, so it would form until it had pushed the Fermi level back.", "Another form of this crystal is 2 meV per atom lower, so this one may be unstable to a distortion that this supercell can't hold.", "Separate calculations, on this crystal or similar ones, suggest that, at a charge of +1, −1 or −2, the vacancy may have a lower structure than this search found, in which an atom of another element has left its own site for the empty one. So the values that this is estimated to change most aren't given, and others may be off by some tenths of an eV. The other values and notes are for the structures that were found, which may persist behind a barrier that wasn't calculated.", "The remaining notes are on the crystal's structure and ground state.", "Without spin–orbit coupling, a wide gap in r²SCAN of an oxide of Bi is typically within about 10% of the measured edge of absorption."], "on_the_method": {"known_error": "This sort of defect wasn't checked systematically, but donors' levels deeper than 0.1 eV were 0.4 eV from measured ones on average, and anion vacancies' 0.6 eV; formation energies were 0.5 eV off for Schottky and Frenkel pairs, nearly all in halides, and a like calculation of neutral oxygen vacancies was 0.8 eV off."}}, "run_times": {"this_property": ["Our DFT code, r²SCAN single point (10 atoms, 4×4×4 k-mesh): 10 s on 4 vCPUs (Intel Xeon).", "Our DFT code, HSE06 single point with band energies (10 atoms, 50 k-points, bands at 4 k-points): 23 s on 16 vCPUs (AMD EPYC).", "Our DFT code, r²SCAN single point with band energies (10 atoms, 5×5×5 k-mesh, bands at 4 k-points): 6 s on 4 vCPUs (AMD EPYC 9R45).", "Our DFT code, r²SCAN DFPT Γ-point phonons, permittivity and Born charges with their ground state (10 atoms, 4×4×4 k-mesh, further k-points of its own for the field's response): 18 s on 16 vCPUs (AMD EPYC).", "pydefect, finite-size charge corrections, 52 runs: 2 to 3 s each on 4 vCPUs (Intel Xeon), summing to 1.8 min.", "Its runs, timed or not, include those on the perfect crystal, and any on an element, but not those behind its hull of competing phases."]}}